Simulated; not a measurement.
{"formula": "LiTlCdO3", "space_group": "P2_1/m", "property": "orbital make-up of the electronic states", "method": {"name": "r²SCAN, with Löwdin's projections of the states", "program": "our DFT code", "known_error": "In our tests on 61 crystals, our DFT code and VASP agreed within 0.05 eV on a centre and 1 point on a share nine times in ten, but another choice of orbitals often changes a share by 10 to 60% of itself, and typically moves a centre by 0.1 eV, or by 0.3 for an early metal's d and 0.7 for a metal's p."}, "notes": ["Our DFT code projects the states on free atoms' orbitals, made orthogonal by Löwdin's method, and our own script averages over energy, so counts and shares are approximate.", "A shell's centre is the mean energy of the middle 80% of its filled states, over all its element's atoms, and its marks are the means around their 10% and 90% points. Its count includes its share of the bonds, so a formally empty shell has one too.", "What a shell has below the lowest energy that is counted, as in the 2s bands of N, O and F, is left out, so its count can be short.", "In our tests against measurement (in arXiv:1505.05245 and arXiv:2007.11150), r²SCAN put the d states of Zn and Cd 1.6 to 3.2 eV too high.", "Energies are from the valence-band top, and states are counted down to −12 eV, or −17 for Tl 6s and Cd 4d. A shell may have gaps between its marks, so its centre is a mean and needn't be a level. Weight in a distant band can pull a mark far out, and the centre too.", "The shares of the highest filled and the lowest empty state are means over any states that are degenerate with them. Those within 0.3 eV can differ, since a flatter band nearby can outweigh that state.", "These states are calculated without spin–orbit coupling, which would split Tl 6p.", "The remaining notes are on the crystal's structure and ground state.", "The gap of an oxide of Zn, Cd, In or tetravalent Sn in r²SCAN is often half the real one."], "caution": "Some of these results are doubtful; see the notes after them.", "structure": {"cell": {"a": 5.855, "b": 3.286, "c": 7.733, "beta": 91.4}, "sites": [["Li", "2e", 0.1936, 0.25, 0.0052], ["Tl", "2e", 0.5827, 0.25, 0.3012], ["Cd", "2e", 0.9214, 0.25, 0.6767], ["O", "2e", 0.2594, 0.25, 0.5095], ["O", "2e", 0.6023, 0.25, 0.832], ["O", "2e", 0.9102, 0.25, 0.1583]], "relaxed_in": "r²SCAN", "starting_structure": "a calculated one from the Alexandria database"}, "values": {"filled_shells": {"Tl 6s": {"electrons_per_atom": 0.8, "centre_eV": -5.06, "lower_mark_eV": -6.8, "upper_mark_eV": -4.4}, "Tl 6p": {"electrons_per_atom": 0.8, "centre_eV": -2.93, "lower_mark_eV": -6.0, "upper_mark_eV": -1.2}, "Cd 4d": {"electrons_per_atom": 9.9, "centre_eV": -6.57, "lower_mark_eV": -7.0, "upper_mark_eV": -5.0}, "O 2p": {"electrons_per_atom": 5.1, "centre_eV": -1.87, "lower_mark_eV": -5.0, "upper_mark_eV": -0.3}}, "shares_within_0.3_eV_of_the_valence_band_top_percent": {"O 2p": 90, "Cd 4d": 6, "the rest": 4}, "shares_within_0.3_eV_of_the_conduction_band_bottom_percent": {"O 2p": 36, "Tl 6s": 17, "Tl 6p": 1, "the rest": 46}, "shares_of_the_highest_filled_state_percent": {"O 2p": 89, "Cd 4d": 7, "the rest": 4}, "shares_of_the_lowest_empty_state_percent": {"O 2p": 30, "Tl 6s": 18, "the rest": 52}}, "ground_state": {"method": "r²SCAN", "program": "our DFT code", "energy_above_hull_meV_per_atom": 48, "magnetic_order": "none"}, "notes_on_the_results": {"notes": ["The rest of the states lies in shells that aren't named, such as most elements' outer s, or in no orbital, as between the atoms. At the conduction-band bottom it is so large that the named shells are a poor description. Most metals' empty p shells aren't projected on, so their neighbours' counts and shares take in part of that weight."]}, "run_times": {"this_property": ["Our DFT code, r²SCAN single point with density of states (12 atoms, 180 k-points, 1,190-point k-mesh for the density of states): 26 s on 16 vCPUs (Intel Xeon)."]}}